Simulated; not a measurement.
{"formula": "La2(SeO3)3", "space_group": "Pnma", "property": "point defect", "of": {"defect": "F on O's site", "site": ["O", "4c", 0.1565, 0.25, 0.0682]}, "method": {"name": "DD-RSH-CAM supercell at one k-point, with the atoms held where r²SCAN left them after a search in PBEsol, and corrected for its size", "program": "VASP 6.6.1, with our DFT code for the band gap and the permittivities, and pydefect 0.10.1 for the correction", "known_error": "Seventeen donors' levels were 0.19 eV from measured ones on average, but the six deeper than 0.1 eV were 0.4 off and the worst 1.7."}, "notes": ["Only the nearest neighbours are listed, so longer bonds may be left out.", "In our tests on nine oxides of Zn, Cd or main-group metals, DD-RSH-CAM's gap was always wider than the measured one, by 0.7 eV on average. So this gap may be too wide, and levels may lie nearer one edge or both than is given.", "The remaining notes are on the crystal's structure and ground state.", "The gap in r²SCAN is typically 20 to 30% too narrow, by our tests."], "caution": "Some of these results are doubtful; see the notes after them.", "structure": {"cell": {"a": 8.476, "b": 14.327, "c": 7.1}, "sites": [["La", "8d", 0.1987, 0.0639, 0.1813], ["Se", "4c", 0.4572, 0.25, 0.408], ["Se", "8d", 0.0478, 0.1245, 0.68], ["O", "4c", 0.1565, 0.25, 0.0682], ["O", "8d", 0.0572, 0.6557, 0.7618], ["O", "8d", 0.0745, 0.0403, 0.8508], ["O", "8d", 0.1149, 0.575, 0.413], ["O", "8d", 0.2004, 0.0974, 0.534]], "relaxed_in": "r²SCAN", "starting_structure": "a measured one from the Crystallography Open Database"}, "values": {"host_band_gap_eV": 6.57, "stable_charges": [1, 0, -1], "transition_levels": [{"charges": "+1/0", "above_valence_band_eV": 3.11, "below_conduction_band_eV": 3.46}, {"charges": "0/-1", "above_valence_band_eV": 3.58, "below_conduction_band_eV": 2.99}]}, "ground_state": {"method": "r²SCAN", "program": "our DFT code", "energy_above_hull_meV_per_atom": 0, "magnetic_order": "none"}, "notes_on_the_results": {"notes": ["Charges from +1 to −1 were calculated, in a supercell of 112 atoms whose images lie 11.1 Å apart. There, at one mean-value k-point, away from Γ, VASP relaxed twelve defect structures with PBEsol, and then, with r²SCAN, the best at each charge that the defect held. A relaxation stops, often at its first step in the second functional, once it is predicted to gain under 4 meV more in the first or 8 meV in the second, and that gain is counted. One that runs out of steps may have up to 50 meV left. The size correction (after Kumagai and Oba) uses a static permittivity of 11.0 to 12.3 by axis. Of three sites it is on the one that is lowest at a charge of +1, by 0.16 and 0.26 eV in PBEsol. Its other charges were started only there, and on another site its levels may differ. Of the five sites that O has, only three were calculated.", "VASP then ran DD-RSH-CAM on three of the defect's structures and on the perfect cell, with the atoms held. Those are the states that were stable in r²SCAN or might become so, and the hybrid hasn't tested any other charge. The valence-band top is the perfect cell's highest level, moved by r²SCAN's step from its k-point to the true top, and the gap of 6.6 eV is DD-RSH-CAM's by our DFT code. DD-RSH-CAM's share of exact exchange falls from 100% at short range to 28% at long range, which is the inverse of the crystal's electronic permittivity, and is half way between at 0.4 Å.", "As the Fermi level rises through the gap, the defect's charge goes from +1 to 0, then −1. (+1/0) lies 3.11 eV above the valence-band top and 3.46 eV below the conduction-band bottom. (0/−1) lies 3.58 eV above the valence-band top and 2.99 eV below the conduction-band bottom.", "Counting from the valence-band top, the study from r²SCAN's energies, in HSE06's gap of 5.1 eV, has (+1/0) at 2.04 eV; (0/−1) at 2.50 eV. That puts (+1/0) 3.02 eV and (0/−1) 2.55 eV below HSE06's conduction-band bottom.", "At a charge of +1, it has 1 Se at 1.87 Å, where O had 1 Se at 1.70 Å, and lies 0.3 Å off the site. At a charge of 0, with one unpaired electron and 60% of the atoms' spin on one Se, it has 2 La at 2.52 Å, 1 Se at 2.70 Å and 4 O at 2.72 to 2.82 Å, where O had 1 Se at 1.70 Å and 2 O at 2.56 Å, and lies 0.4 Å off the site. At a charge of −1, it has 2 La at 2.44 Å, 4 O at 2.73 to 2.76 Å and 1 Se at 2.90 Å, where O had 1 Se at 1.70 Å and 2 O at 2.56 Å, and lies 0.6 Å off the site, and one Se atom has moved 0.8 Å away from the defect's site.", "At a charge of +1, DD-RSH-CAM leaves a force of 1.5 eV/Å, net of any in the perfect cell, on an atom, so that state might gain up to some tenths of an eV by relaxing.", "Much of the conduction-band bottom lies on La, whose 4f levels r²SCAN misplaces, so the defect's levels are less sure than usual.", "The remaining notes are on the crystal's structure and ground state.", "Learned potentials relaxed some other structures of this formula and put them higher, and DFT didn't calculate them, so one may still be lower."]}, "run_times": {"this_property": ["Our DFT code, r²SCAN DFPT permittivity and Born charges with their ground state (56 atoms, 12 k-points, further k-points of its own for the field's response): 57 s on 16 vCPUs (AMD EPYC).", "Our DFT code, RPA@r²SCAN dielectric matrix at one q-point with its ground state (56 atoms, 2 k-points, 3,597 empty bands, 100 eV screening cutoff): 6.5 min on 16 vCPUs (AMD EPYC).", "Our DFT code, DD-RSH-CAM single point (56 atoms, 8 k-points): 6.0 min on 32 vCPUs (AMD EPYC).", "Our DFT code, DD-RSH-CAM's screened stand-in single point with band energies (56 atoms, 8 k-points, bands at 1 k-point): 7.9 min on 32 vCPUs (AMD EPYC).", "Our DFT code, r²SCAN single point (56 atoms, 12 k-points): 23 s on 4 vCPUs (AMD EPYC).", "Our DFT code, HSE06 single point with band energies (56 atoms, 8 k-points, bands at 1 k-point): 6.2 min on 32 vCPUs (AMD EPYC).", "Our DFT code, r²SCAN single point with band energies (56 atoms, 24 k-points, bands at 4 k-points): 18 s on 16 vCPUs (AMD EPYC).", "Our DFT code, r²SCAN DFPT Γ-point phonons, permittivity and Born charges with their ground state (56 atoms, 12 k-points, further k-points of its own for the field's response): 3.9 min on 16 vCPUs (AMD EPYC).", "pydefect, finite-size charge corrections, 13 runs: 2 to 3 s each on 4 vCPUs, summing to 29 s.", "Its runs, timed or not, include those on the perfect crystal, and the semilocal search for the defect's structures."]}}